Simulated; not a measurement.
{"formula": "Y3Co11B4", "space_group": "P6/mmm", "property": "electric field gradients and quadrupole couplings", "method": {"name": "r²SCAN", "program": "dft", "known_error": "In our tests on 74 crystals, none a known magnet or with a U, 83 quadrupole couplings lay typically 10% from the measured ones, but small ones can be far off, and in four salts with nearly degenerate d orbitals Fe's Mössbauer splittings were mostly 1.6 to 3 times too large."}, "notes": ["The gradients are for atoms at rest. Vzz is the tensor's principal value of largest size. A coupling is the size of eQVzz/h, for the isotope's tabulated quadrupole moment Q (Stone, IAEA, INDC(NDS)-0833, 2021). A site's number counts its element's sites in the structure's order.", "The gradients are those of the magnetic state, whose order, uneven filling of the orbitals or slight distortion can give a site a gradient or an asymmetry that the structure's symmetry forbids. Where it makes a site's atoms differ, the largest is given. An NQR line leaves out the hyperfine field of that order, which would split it.", "The remaining notes are on the crystal's structure and ground state.", "r²SCAN puts the magnetic metals Cr, Fe and Co too low in energy beside many of their compounds, so one that has been made can seem unstable, most of all where that element is among its competing phases.", "r²SCAN can give a metal moments that are too large, or that the real one lacks, and can choose the wrong order."], "caution": "Some of these results are doubtful; see the notes after them.", "structure": {"cell": {"a": 5.035, "c": 9.671}, "sites": [["Y", "1a", 0, 0, 0], ["Y", "2e", 0, 0, 0.3443], ["Co", "2c", "1/3", "2/3", 0], ["Co", "3g", 0.5, 0, 0.5], ["Co", "6i", 0.5, 0, 0.1996], ["B", "4h", "1/3", "2/3", 0.352]], "relaxed_in": "r²SCAN", "starting_structure": "a calculated one from the Open Quantum Materials Database"}, "values": {"sites": {"Y1": {"Vzz_1e21_V_per_m2": 5.7, "asymmetry": 0.0}, "Y2": {"Vzz_1e21_V_per_m2": 10.1, "asymmetry": 0.0}, "Co1": {"Vzz_1e21_V_per_m2": -4.78, "asymmetry": 0.0, "isotope": "59Co", "quadrupole_coupling_size_MHz": 48.5, "highest_NQR_line_MHz": 10.4}, "Co2": {"Vzz_1e21_V_per_m2": 2.35, "asymmetry": 0.91, "isotope": "59Co", "quadrupole_coupling_size_MHz": 23.9, "highest_NQR_line_MHz": 4.67}, "Co3": {"Vzz_1e21_V_per_m2": 0.91, "asymmetry": 0.83, "isotope": "59Co", "quadrupole_coupling_size_MHz": 9.24, "highest_NQR_line_MHz": 1.83}, "B": {"Vzz_1e21_V_per_m2": -0.25, "asymmetry": 0.0, "Vzz_axis": "along c", "isotope": "11B", "quadrupole_coupling_size_MHz": 0.245, "highest_NQR_line_MHz": 0.122}}}, "ground_state": {"method": "r²SCAN", "program": "dft", "energy_above_hull_meV_per_atom": 46, "magnetic_order": "ferromagnetic", "kind_of_order_is_decided_in_this_method": false}, "notes_on_the_results": {"notes": ["By Löwdin's projections, B's p orbital along the axis of Vzz holds 0.96 electrons, and the two across it 0.93 each on average. These counts move charge from anions to cations, so they compare only between sites with like neighbours, and to about 0.03 electron. In our tests an imbalance of under 0.2 electron followed the gradient poorly.", "At Y1, Y2, Co1, Co2 and Co3, a coarser mesh of k-points may change the gradient by up to a quarter, or by 0.04 × 10²¹ V/m² where it is small.", "Where the asymmetry is near 1, Vzz's sign and axis say little.", "The remaining notes are on the crystal's structure and ground state.", "The magnetic order is undecided, since the lowest states are too close to rank with confidence."]}, "run_times": {"this_property": ["r²SCAN single point with electric field gradients, 2 runs (18 atoms, spin-polarised): 46 s (500 k-points) and 76 s (1,183 k-points) on 16 vCPUs (AMD EPYC).", "r²SCAN single point (18 atoms, 600 k-points, spin-polarised): 54 s on 16 vCPUs (AMD EPYC).", "Together these used 47 vCPU-minutes."]}}